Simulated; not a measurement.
{"formula": "TiPdCuAu", "space_group": "I-4m2", "property": "magnetocrystalline anisotropy and orbital moments", "method": {"name": "r²SCAN with spin–orbit coupling, in the projected form, by second variation, summed by tetrahedra", "program": "dft", "known_error": "On 20 ferromagnetic metals in our tests, given their measured structures and orders, it had the measured easy direction for 16 and the anisotropy constant within a factor of two for 10, but another order can reverse its sign. r²SCAN has no unique form for spins that can tilt. On 60 random magnets with small cells, in the DFT code but with smearing, older PAW data and coarser k-meshes, the spin–orbit part in its multicollinear form, which we trust less, differed from the projected form's by a median of 21%, and had the other sign for 6. In the projected form, second variation came within 10% of self-consistent runs for 56 of the 58 of those that had both."}, "notes": ["With so heavy an element, second variation can be a third off a self-consistent result.", "The anisotropy is for 0 K, and includes the dipolar energy. We haven't tested the orbital moments against measurements.", "The remaining notes are on the crystal's structure and ground state.", "r²SCAN can give a metal moments that are too large, or that the real one lacks, and can choose the wrong order."], "caution": "Some of these results are doubtful; see the notes after them.", "values": {"anisotropy_constant_MJ_per_m3": 0.14, "anisotropy_energy_meV_per_magnetic_atom": 0.051, "easy_axis": "c", "direction_is_clear_of_the_k_point_error": false, "spin_magnetisation_T": 0.12, "orbital_moments_μB": {"spins along c": {"Ti": -0.011, "Pd": 0.006, "Cu": 0.004, "Au": 0.005}, "spins along a": {"Ti": 0.004, "Pd": 0.005, "Cu": 0.0, "Au": -0.001}}}, "structure": {"cell": {"a": 3.797, "c": 8.218}, "sites": [["Ti", "2a", 0, 0, 0], ["Pd", "2b", 0, 0, 0.5], ["Cu", "2c", 0, 0.5, 0.25], ["Au", "2d", 0, 0.5, 0.75]], "relaxed_in": "r²SCAN", "starting_structure": "a calculated one from the Alexandria database"}, "ground_state": {"method": "r²SCAN", "program": "dft", "energy_above_hull_meV_per_atom": 84, "magnetic_order": "ferromagnetic", "kind_of_order_is_decided_in_this_method": false}, "notes_on_the_results": {"notes": ["Spin–orbit coupling is added to the collinear state by second variation. In r²SCAN the spin moments within atomic spheres are Ti 0.45, Cu 0.04 μB.", "The easy axis comes out as c. Spins at right angles to it, along a, cost 0.051 meV per magnetic atom more, so K = 0.138 MJ/m³, to within about 0.235 from the k-points and how they are summed. K is too near its error, so which direction is easier isn't settled.", "In meV per magnetic atom, the energy along a less that along c is made of +0.047 from spin–orbit coupling in second variation with smearing, +0.004 from removing the smearing and +0.000 from the dipolar fields between the atoms (without a sample's shape). Half the change in each element's spin–orbit energy is Ti +0.025, Pd −0.062, Cu −0.015, Au +0.117. That splits what two elements cause together equally between them, and would add up to the first part if second order were exact.", "Orbital moments are means over a site's atoms, projected on orthogonalised (Löwdin) atomic orbitals, in second variation, and positive where parallel to the atom's spin.", "The anisotropy field 2|K|/M would be 2.90 T and the hardness 3.48, but no field, magnetic hardness or energy product is given as a value, since K's sign isn't settled.", "The dipolar part is summed over the spin density of the run without spin–orbit coupling. It leaves out each atom's field on itself, taking an atom to be all the points that lie nearest to it. With touching spheres as the atoms, it would be −0.001 meV per magnetic atom, in place of +0.000.", "In its projected form, r²SCAN sees the spin density only along the direction that is being tested, so a tilt of the spins away from that direction has no exchange field.", "The finest k-mesh has 16,200 points. The directions' energies are summed on it by tetrahedra, which have no smearing but converge more slowly with the k-mesh. The density, the spin and orbital moments and the elements' shares have a Gaussian smearing of 0.1 eV. The PAW data and the cutoff, of 495 eV, are the defaults of the DFT code.", "The remaining notes are on the crystal's structure and ground state.", "The magnetic order is undecided, since the lowest states are too close to rank with confidence."]}, "run_times": {"this_property": ["r²SCAN single point (4 atoms, 600 k-points, spin-polarised): 13 s on 4 vCPUs (Intel Xeon).", "NumPy and SciPy, dipolar sum over the spin density: 1 s on 4 vCPUs (Intel Xeon).", "r²SCAN single point with force-theorem magnetic anisotropy, continued from the converged state, 2 runs (4 atoms, 600 k-points, spin-polarised): 86 s (4,800-point k-mesh for the non-self-consistent bands) and 3.6 min (16,200-point k-mesh for the non-self-consistent bands) on 4 vCPUs (Intel Xeon).", "Together these used 21 vCPU-minutes."]}}